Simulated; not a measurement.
{"formula": "SrSn3Te4", "space_group": "Cmmm", "property": "band gap", "method": {"name": "HSE06, without phonons or spin–orbit coupling, but for the values that name the coupling", "program": "dft", "known_error": "In our tests on 27 semiconductors to which it gave under 1 eV, HSE06 missed the measured gap by 0.2 eV on average."}, "notes": ["The change that spin–orbit coupling makes to the gap is from HSE06 made self-consistent with it.", "The gap with the coupling is the one to compare with measurement.", "In our tests on 16 gaps under 4 eV, HSE06 with the coupling was 0.2 eV narrower than measured on average, and it can be 1 eV narrower in an ionic crystal.", "Coordinates of k are in the reciprocal axes of the conventional cell.", "The remaining notes are on the crystal's structure and ground state.", "The ground state's two gaps alone don't show whether spin–orbit coupling has inverted the bands."], "caution": "Some of these results are doubtful; see the notes after them.", "structure": {"cell": {"a": 9.126, "b": 12.884, "c": 4.541}, "sites": [["Sr", "2a", 0, 0, 0], ["Sn", "2b", 0.5, 0, 0], ["Sn", "4f", 0.25, 0.25, 0.5], ["Te", "4h", 0.2579, 0, 0.5], ["Te", "4i", 0, 0.2541, 0]], "relaxed_in": "r²SCAN+rVV10", "starting_structure": "a calculated one from the Alexandria database"}, "values": {"band_gap_eV": 0.5, "gap_type": "indirect", "valence_top_at": "Γ", "conduction_bottom_at": "zone-boundary point k = (0, 1, 0.5)", "least_direct_gap_eV": 0.53, "least_direct_gap_at": "zone-boundary point k = (0, 1, 0.5)", "band_gap_with_spin_orbit_eV": 0.26, "gap_type_with_spin_orbit": "indirect, but nearly direct", "least_direct_gap_with_spin_orbit_eV": 0.29}, "ground_state": {"method": "r²SCAN+rVV10", "program": "dft", "energy_above_hull_meV_per_atom": 42, "band_gap_eV": 0.34, "band_gap_with_spin_orbit_eV": 0.1, "magnetic_order": "none"}, "notes_on_the_results": {"notes": ["In so narrow a gap the coupling may have inverted the bands, which this calculation doesn't check."]}, "run_times": {"this_property": ["HSE06 single point with band energies, 3 runs (8 atoms): from 11 s (16 k-points, bands at 1 k-point) to 19 s (54 k-points, bands at 3 k-points) on 16 vCPUs (AMD EPYC), summing to 46 s.", "HSE06+SOC single point with band energies, 4 runs (8 atoms, 45 k-points): from 65 s (bands at 1 k-point) to 94 s (bands at 5 k-points) on 32 vCPUs (AMD EPYC), summing to 5.4 min.", "Together these used 3.1 vCPU-hours."]}}